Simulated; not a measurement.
{"step": "Zn(C2H5)2F* + RhF5* → Rh(C2H5)F5* + Zn(C2H5)F*", "face": "Rh(111)", "about": "Part of a network of reactions for the thermal atomic layer deposition of Rh on itself. The slab was cut from the crystal at rev-vdW-DF2's lattice (a = 3.811 Å), and is 6.6 Å thick, with its lowest 50% of atoms held. In rev-vdW-DF2's tests of this slab with Cl, CO and an adatom, a finer k-mesh than the energies' moved an energy of adsorption by up to 0.01 eV (0.6%), a wider cell (where the site was the same) by 0.04 eV (2.1%), and more held layers by 0.06 eV (3.0%), where the percentages are of those energies' mean size. The clean slab has no moment in rev-vdW-DF2, but r²SCAN+rVV10 has a magnetic state that is 3 meV an atom lower, which isn't used.", "method": "Plane-wave PAW DFT in our DFT code. rev-vdW-DF2 made the structures and vibrations, from starts that learned potentials proposed, and r²SCAN+rVV10, optB88-vdW and RPBE are single points on those structures. optB88-vdW is close kin to rev-vdW-DF2, so their agreement shows little, and RPBE has no dispersion, so it binds large fragments too weakly. A star marks what is adsorbed. Each fragment is alone in its cell on a clean face, where a film that grows is crowded and rough. Energies are electronic, with no zero-point energy unless they say so. The slab is Rh100, with its lowest 50 atoms held, in a cell of 1.57 nm² by 25 Å, with a dipole correction. Its k-mesh is 2×2 shifted for structures and 3×3 for energies, which are extrapolated from a Gaussian smearing of 0.2 eV. Each energy had a search for lower electronic states. rev-vdW-DF2's also tested for a magnet, and the other methods have spin only where it found one. Wavenumbers are with the slab held still, so by the reduced mass the stretch of a bond to one of its atoms is too low, by up to about half where that atom is much the lighter. Reactants and products are each at their lowest found, and apart, from runs that aren't among those timed here. Atoms count as bonded within 1.22 times the sum of their covalent radii plus 0.1 Å, and hollows of different stacking aren't told apart.", "search": "The learned potential PET-MAD began 36 scans and 80 guesses with the bonds half made, and refined the lowest. Another learned potential climbed from 32 copies of the lowest tops. DFT tried 4 of the lowest paths, and a lower one may exist. Moves between sites and conformers are taken to be faster than the step. One calculator jumped between all these structures, which is the likely cause of any warning on its trajectory's energy.", "known_errors": ["Against 15 barriers of small molecules on Ru, Rh, Ir and NiAl, derived from measurements (three are those of functionals that match molecular beams, one of them RPBE), the mean absolute error was 0.41 eV (46% of the mean size) in rev-vdW-DF2, 0.50 (55%) in r²SCAN+rVV10, 0.35 (39%) in optB88-vdW and 0.16 (18%) in RPBE. On average rev-vdW-DF2 put the 7 from the gas 0.56 eV (77%) too low, the 5 splittings on the surface 0.29 eV (31%) too low and the 3 recombinations 0.28 eV (22%) too high. In rev-vdW-DF2, 29 differences between them of over 0.2 eV (0.87 on average) were 58% off, and 86% had the right sign. So rev-vdW-DF2 missed our pass mark (0.2 eV and 25%, with differences under 50% off and 85% right in sign). RPBE met it. Trends between faces are barely tested. No measured case had a halogen, a precursor or a large ligand, or was on Mo or a silicide.", "In all 26 whole reactions that were checked against tabulated enthalpies (of metal halides, carbonyls and RuO₄), all four methods put the way from the gaseous precursor to the film too far uphill, by a mean 1.6 to 1.9 eV a molecule (47% to 57% of the mean size). Their spread doesn't show this error, and how it's shared among the steps is unknown.", "A random 162 steps were searched again on PET-MAD alone, about three times as hard and from another seed. In rev-vdW-DF2 its top was over 0.1 eV lower (about 14% of a typical barrier) in 24, and that much higher in 11. Only 10 of the lower ones were converged saddles that lead to the products, and those were at most 0.5 eV lower.", "As a test of the program alone, VASP made r²SCAN+rVV10 single points on the same structures for 1099 steps of smaller fragments without spin. Its barriers differed from our DFT code's by a mean 0.004 eV (0.6% of their mean size), and by at most 0.03."], "outcome": "On the lowest proposed path DFT couldn't converge this step's saddle, so the barrier is only an estimate, which may be too high or too low. The top is no stationary point: DFT relaxed it with its reacting coordinates held where PET-MAD's path was highest, and with springs on any other bond within the adsorbate that was about to part. ", "in_rev-vdW-DF2": {"apart": {"RhF5*": "Rh to 2 Rh; F to 1 Rh (×4)", "Rh(C2H5)F5*": "F to 1 Rh (×3)", "Zn(C2H5)F*": "Zn to 3 Rh; F to 1 Rh"}, "at_the_top": {"bonds_to_the_slab_Å": {"Zn1–Rh(s)": [2.47, 2.62, 2.64], "C2–Rh(s)": [2.15], "C9–Rh(s)": [2.1], "Rh17–Rh(s)": [2.39, 2.75], "F18–Rh(s)": [2.22, 2.38], "F19–Rh(s)": [2.04], "F21–Rh(s)": [2.01], "F22–Rh(s)": [2.06]}, "own_bonds_Å": {"Zn1–C2": 2.33, "C2–H4": 1.14, "C2–C5": 1.52, "C9–C12": 1.51, "Zn1–F16": 1.79, "C9–Rh17": 2.53, "H11–Rh17": 2.0, "Rh17–F18": 2.29, "Rh17–F19": 2.27, "Rh17–F20": 1.91, "Rh17–F21": 2.29, "Rh17–F22": 2.16}, "bader_charge_e": -1.59, "bader_charges_e": {"Zn1": 0.84, "C2": -0.2, "C5": 0.02, "C9": -0.13, "C12": 0.01, "F16": -0.69, "Rh17": 1.18, "F18": -0.6, "F19": -0.6, "F20": -0.53, "F21": -0.58, "F22": -0.58}, "work_function_eV": {"clean": 5.42, "with_it": 6.15}, "d_band_centre_of_the_bonded_atoms_when_clean_eV": -1.77, "moment_of_the_cell_μB": 1.31, "largest_move_of_a_slab_atom_Å": 0.31}}, "notes": ["Zn(C2H5)2F* has no energy, as it relaxed to ZnF* + 2 C2H5*.", "Whatever has over nine atoms other than H is in a wider cell than the rest. Each energy is taken against its own cell's clean slab.", "Past the top further bonds part, to give Rh(C2H5)F4* + ZnF* + C2H5* + F*, so the path doesn't end at the equation's products, and any backward rate follows only from detailed balance.", "The top's structure and vibrations were found without spin. Its single point has spin, which lowers it by 0.05 eV in rev-vdW-DF2."], "doubts": ["Some of these results are doubtful; see the notes after them."], "notes_on_the_results": {"doubts": ["Rh(C2H5)F5* has a moment, but r²SCAN+rVV10 would make the whole slab a magnet. So that method ran without spin, and its energy includes rev-vdW-DF2's change with spin, of -0.11 eV.", "The top has a moment, but r²SCAN+rVV10 would make the whole slab a magnet. So that method ran without spin, and its energy includes rev-vdW-DF2's change with spin, of -0.07 eV."]}, "run_times": ["a search for a fragment's poses with the learned potential PET-MAD (116 atoms): 1,207 s on 16 vCPUs (AMD EPYC).", "a search for a step's saddles with the learned potential PET-MAD (122 atoms): 7,180 s on 16 vCPUs (AMD EPYC).", "rev-vdW-DF2 search for a saddle and its ends in our DFT code, with the learned potential PET-MAD choosing the steps, 2 runs (122 atoms): 17,818 to 27,986 s each on 16 vCPUs (AMD EPYC, Intel Xeon).", "rev-vdW-DF2 relaxation of a slab in our DFT code (100 atoms): 59 s on 16 vCPUs (AMD EPYC).", "rev-vdW-DF2 single point on a slab in our DFT code, with a search for lower electronic states, 4 runs (100 to 122 atoms): 37 to 1,802 s each on 16 vCPUs (AMD EPYC, Intel Xeon).", "r²SCAN+rVV10 single point on a slab in our DFT code, with a search for lower electronic states, 2 runs (100 to 122 atoms): 352 to 536 s each on 16 vCPUs (AMD EPYC, Intel Xeon).", "optB88-vdW single point on a slab in our DFT code, with a search for lower electronic states (100 atoms): 75 s on 16 vCPUs (AMD EPYC).", "RPBE single point on a slab in our DFT code, with a search for lower electronic states (100 atoms): 57 s on 16 vCPUs (AMD EPYC).", "searches for saddles and their ends with a learned potential, and not DFT (122 atoms): 36 s on one shared H100.", "optB88-vdW single point on a slab in our DFT code, with a search for lower electronic states (122 atoms): 2,665 s on 32 vCPUs (Intel Xeon).", "RPBE single point on a slab in our DFT code, with a search for lower electronic states (122 atoms): 510 s on 32 vCPUs (Intel Xeon).", "rev-vdW-DF2 force constants of an adsorbate by finite differences in our DFT code, 4 runs (122 atoms): 1,819 to 2,279 s each on 16 vCPUs (AMD EPYC, Intel Xeon)."]}